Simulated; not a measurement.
{"material": "amorphous SiO₂/largely crystalline HfO₂ with an oxide layer of 75% V and 25% Dy", "family": "dipole layers between amorphous silica and largely crystalline hafnia", "design": {"dopant": "V", "codopant": "Dy", "share": 25}, "added_cations_1e14_per_cm2": {"Dy": 1.81, "V": 5.44}, "method": "Learned potentials made this structure. NEP89 quenched the two films, and PET-MAD relaxed them, and then, with every mass set to 25 u, melted the middle of the stack at 5000 K, held it at 3200 K for 4.5 ps, cooled it to 1400 K in 9 ps and then to 100 K, and relaxed it. r²SCAN in our DFT code at 500 eV (PAW, Γ point, dipole correction) then relaxed it for up to 12 steps, towards 0.12 eV/Å. Atoms tagged 0 stayed where the potentials put them, and those tagged 2 moved as one body. The undoped stacks' and crystalline oxides' values were calculated beforehand in our DFT code, with the same PAW files. A threshold shift is the vacuum step of a blank, which is the same stack with a layer of HfO₂, less this stack's. The learned potential is poor for open 4f shells, so it melted Y in place of Dy, and only the DFT relaxation tells the two apart. There Dy is trivalent, with its 4f electrons held in the core, so their levels are left out of the gap.", "check_against_measurements": "This method missed its check: for six elements, differences between mean shifts were 0.32 V off, where 0.25 was allowed and predicting no change gives 0.44. That supports a large change's direction, and not its size. The other quantities are unchecked. Measured with Dy alone, in other stacks: about −0.25 V from a 1 nm cap, of which an unknown share reached the interface (Van Elshocht et al., Journal of Vacuum Science and Technology B 27, 209, 2009). No measured shift was compared for V.", "limits": "There is no silicon channel, gate metal or fixed charge, and the layer was put at the interface by hand. The potentials have no explicit long-range electrostatics. PET-MAD's energies favour large dipoles more than r²SCAN's do, so it probably exaggerates differences between layers. The slab's free faces can set its gap. The melt's height is fixed by an assumed volume for each oxide, which the added thickness mostly repeats.", "note": "This is one small glass. Its step scatters from glass to glass by 0.6 to 1.2 V, depending on the layer, so only the mean of many is a prediction. A state's shares are as our DFT code divides it among the atoms, and another division would give other shares.", "caution": "Some of these results are doubtful; see the notes after them.", "zero_of_the_shifts": "The blank only adds HfO₂ to HfO₂, which should shift nothing, yet its vacuum step lies 0.26 ± 0.05 V from that of the stack with no layer, for an unknown cause. So the zero of these shifts is unsure by about that much, and those from the blank were mostly more negative than the measured ones. This layer's mean shift is negative from the blank and positive from the stack with no layer, so the calculation doesn't show which way it moves a threshold.", "threshold_shift_of_all_cells_V": {"mean": -0.246, "standard_error": 0.07, "cells": 124, "mean_from_the_stack_with_no_layer": 0.017}, "r2SCAN": {"vacuum_step_hafnia_less_silica_eV": -1.087, "slab_gap_eV": 1.951, "highest_filled_state_shares": {"O": 0.95, "Si": 0.0, "Hf": 0.05, "V": 0.0, "Dy": 0.0}, "lowest_empty_state_shares": {"O": 0.27, "Si": 0.01, "Hf": 0.02, "V": 0.7, "Dy": 0.0}, "threshold_shift_V": 0.34, "largest_force_left_eV_per_angstrom": 0.104, "dopants": {"Dy": {"effective_coordination_number": 5.61, "oxygen_bond_angstrom": 2.271, "share_of_its_oxygens_on_Si": 0.0, "share_of_its_oxygens_on_Hf": 0.78}, "V": {"effective_coordination_number": 4.08, "oxygen_bond_angstrom": 1.735, "share_of_its_oxygens_on_Si": 0.25, "share_of_its_oxygens_on_Hf": 0.58}}, "Si_O_Si_bridges": 45, "oxygens_on_one_Si": 6, "O_O_bonds": 0}, "structure_from_the_learned_potentials": {"cell_angstrom": [10.5, 10.5, 30.0], "elements": "O Si Si O Si Si O O O O O O O O Si Si O Si O O Si O Si O O O O O O O O O Si Si Si Si O Si O O O O O O O O O Si Si Si O O Si O Si Si Si O O Si O Si O O O O O O O O Si O O O O Hf O Hf Hf O O Hf O O Hf O O O O O O O O O Hf O O O O Hf Hf O Hf Hf Hf O O Hf O Hf O O Hf Hf Hf O Hf O Hf Hf O Hf O O O O O O O O O O O O Hf O O Hf O O Hf Hf O O V O V O O O O O O O O O O O O V V O V O O Dy O V Dy O", "tags": "00111101010010011110101010000111100000111001111110000100010111100000100121211221211121122222111212121221122221222221121211111112212111122221121211111111111111111111111111", "positions_angstrom": [[3.792, 8.636, 7.765], [7.759, 6.128, 6.032], [9.752, 1.065, 9.484], [5.318, 9.751, 12.633], [0.105, 8.648, 9.052], [2.203, 9.352, 11.134], [2.529, 9.743, 5.836], [4.286, 4.993, 9.95], [0.84, 8.974, 7.64], [9.669, 7.348, 9.064], [9.82, 1.981, 8.168], [0.315, 0.647, 6.148], [1.132, 8.483, 10.298], [5.934, 2.507, 5.742], [5.158, 8.145, 8.507], [7.457, 0.212, 11.265], [8.642, 3.661, 12.298], [3.212, 1.025, 9.189], [3.787, 1.309, 12.92], [5.305, 6.587, 8.124], [0.768, 1.356, 12.021], [7.894, 6.068, 7.643], [5.323, 4.086, 10.818], [7.062, 10.428, 5.696], [6.053, 2.918, 9.972], [6.581, 5.103, 5.584], [7.075, 1.338, 7.894], [5.059, 8.904, 5.459], [7.426, 7.683, 5.623], [5.135, 8.378, 10.083], [3.259, 8.366, 11.889], [6.161, 0.35, 10.284], [8.159, 4.92, 11.403], [0.003, 4.905, 6.171], [1.467, 10.311, 6.921], [2.9, 5.617, 5.965], [6.392, 8.9, 7.764], [5.436, 4.038, 6.05], [4.385, 3.628, 12.067], [5.872, 7.363, 12.284], [8.437, 1.217, 10.376], [0.161, 3.307, 6.018], [8.515, 2.015, 5.845], [6.554, 4.948, 11.362], [1.465, 10.381, 12.163], [0.476, 1.519, 10.433], [3.142, 2.201, 10.32], [8.548, 2.218, 13.078], [6.066, 1.514, 9.156], [7.073, 1.446, 6.276], [10.377, 5.223, 7.77], [4.625, 1.343, 8.474], [3.629, 8.592, 6.13], [8.812, 4.958, 9.919], [6.535, 8.962, 6.125], [9.963, 1.967, 6.548], [4.356, 5.309, 8.389], [1.736, 2.61, 12.429], [9.2, 5.596, 5.45], [3.267, 2.474, 11.92], [3.108, 10.188, 10.085], [4.877, 8.489, 11.677], [9.726, 9.978, 9.222], [1.372, 5.433, 5.497], [4.016, 4.548, 5.378], [2.956, 5.472, 7.591], [5.168, 4.098, 7.665], [2.117, 0.875, 7.995], [9.967, 1.453, 12.94], [3.246, 7.139, 5.558], [9.157, 5.873, 8.623], [7.393, 1.217, 12.549], [4.28, 7.432, 24.622], [0.642, 1.782, 17.193], [0.782, 10.246, 24.577], [7.806, 7.689, 18.995], [3.73, 6.599, 20.322], [0.782, 3.626, 23.087], [4.282, 8.878, 23.1], [3.939, 10.259, 15.269], [6.034, 5.041, 22.605], [2.712, 4.892, 20.471], [6.672, 3.682, 16.226], [1.89, 7.812, 18.491], [4.281, 3.625, 23.089], [5.785, 1.35, 16.975], [8.278, 2.426, 14.662], [6.034, 10.291, 22.615], [0.781, 4.991, 24.562], [7.779, 10.245, 24.576], [7.784, 4.992, 24.562], [2.532, 5.04, 22.606], [7.946, 6.271, 20.47], [4.847, 1.212, 19.868], [2.428, 8.095, 20.453], [7.779, 2.188, 24.618], [6.425, 3.486, 18.864], [7.779, 7.432, 24.62], [8.466, 10.446, 15.913], [6.03, 6.288, 24.192], [5.964, 10.113, 20.479], [4.279, 2.186, 24.62], [0.782, 8.879, 23.102], [8.101, 2.573, 19.457], [4.926, 9.531, 16.981], [2.532, 2.511, 22.805], [9.532, 7.765, 22.81], [7.781, 8.879, 23.101], [9.53, 10.291, 22.62], [6.048, 5.005, 20.217], [6.03, 7.764, 22.809], [2.531, 10.292, 22.617], [9.531, 6.286, 24.192], [9.53, 1.044, 24.201], [2.531, 6.287, 24.192], [4.396, 3.918, 21.055], [9.862, 5.443, 20.463], [0.781, 2.188, 24.616], [9.425, 10.199, 20.544], [6.031, 1.04, 24.199], [9.753, 6.856, 18.714], [9.809, 0.376, 17.388], [9.586, 3.947, 19.04], [4.286, 4.736, 18.799], [7.687, 3.803, 20.981], [1.781, 4.601, 18.617], [6.208, 9.208, 18.639], [9.53, 2.512, 22.806], [4.285, 10.244, 24.574], [9.907, 1.316, 19.418], [4.282, 4.991, 24.562], [6.474, 6.253, 18.454], [1.124, 6.445, 20.728], [0.678, 9.154, 20.924], [4.931, 3.371, 17.472], [9.532, 5.04, 22.604], [6.029, 2.512, 22.806], [7.78, 3.627, 23.087], [2.532, 7.766, 22.81], [0.827, 3.828, 20.934], [0.847, 2.855, 18.843], [2.531, 1.042, 24.2], [7.741, 8.916, 20.885], [0.781, 7.432, 24.621], [7.934, 8.894, 15.458], [4.539, 7.626, 16.77], [4.806, 0.356, 13.935], [6.271, 9.168, 15.372], [9.104, 9.439, 18.726], [0.252, 9.137, 16.739], [7.752, 9.166, 11.628], [5.952, 1.364, 14.569], [2.016, 1.454, 19.943], [3.254, 2.268, 17.813], [8.643, 8.678, 13.912], [7.607, 0.917, 20.474], [4.42, 4.845, 16.207], [8.284, 1.902, 17.413], [8.049, 7.709, 16.749], [7.155, 2.082, 16.022], [7.556, 7.591, 12.833], [0.978, 6.518, 16.497], [3.369, 1.071, 19.032], [3.398, 10.014, 18.29], [4.229, 9.097, 20.958], [3.06, 6.065, 17.424], [7.179, 6.763, 14.282], [0.418, 7.637, 17.562], [6.212, 6.208, 16.229], [8.538, 6.396, 12.046]]}, "structure_after_r2SCAN": {"cell_angstrom": [10.5, 10.5, 30.0], "elements": "O Si Si O Si Si O O O O O O O O Si Si O Si O O Si O Si O O O O O O O O O Si Si Si Si O Si O O O O O O O O O Si Si Si O O Si O Si Si Si O O Si O Si O O O O O O O O Si O O O O Hf O Hf Hf O O Hf O O Hf O O O O O O O O O Hf O O O O Hf Hf O Hf Hf Hf O O Hf O Hf O O Hf Hf Hf O Hf O Hf Hf O Hf O O O O O O O O O O O O Hf O O Hf O O Hf Hf O O V O V O O O O O O O O O O O O V V O V O O Dy O V Dy O", "tags": "00111101010010011110101010000111100000111001111110000100010111100000100121211221211121122222111212121221122221222221121211111112212111122221121211111111111111111111111111", "positions_angstrom": [[3.792, 8.636, 7.765], [7.759, 6.128, 6.032], [9.747, 1.079, 9.497], [5.394, 9.765, 12.658], [0.112, 8.658, 9.06], [2.194, 9.4, 11.162], [2.529, 9.743, 5.836], [4.288, 5.016, 9.951], [0.84, 8.974, 7.64], [9.683, 7.353, 9.057], [9.82, 1.981, 8.168], [0.315, 0.647, 6.148], [1.15, 8.515, 10.303], [5.934, 2.507, 5.742], [5.158, 8.145, 8.507], [7.455, 0.248, 11.266], [8.661, 3.682, 12.221], [3.201, 1.068, 9.183], [3.852, 1.254, 12.668], [5.305, 6.587, 8.124], [0.744, 1.377, 12.067], [7.894, 6.068, 7.643], [5.318, 4.112, 10.826], [7.062, 10.428, 5.696], [6.044, 2.94, 9.978], [6.581, 5.103, 5.584], [7.075, 1.338, 7.894], [5.059, 8.904, 5.459], [7.426, 7.683, 5.623], [5.117, 8.417, 10.076], [3.274, 8.439, 11.917], [6.148, 0.384, 10.301], [8.147, 4.979, 11.414], [0.003, 4.905, 6.171], [1.467, 10.311, 6.921], [2.9, 5.617, 5.965], [6.392, 8.9, 7.764], [5.436, 4.038, 6.05], [4.352, 3.664, 12.055], [5.885, 7.395, 12.243], [8.418, 1.246, 10.364], [0.161, 3.307, 6.018], [8.515, 2.015, 5.845], [6.54, 4.974, 11.387], [1.41, 10.388, 12.201], [0.441, 1.541, 10.48], [3.079, 2.309, 10.232], [8.535, 2.297, 13.077], [6.064, 1.535, 9.157], [7.073, 1.446, 6.276], [10.377, 5.223, 7.77], [4.625, 1.343, 8.474], [3.629, 8.592, 6.13], [8.788, 5.001, 9.928], [6.535, 8.962, 6.125], [9.963, 1.967, 6.548], [4.356, 5.309, 8.389], [1.754, 2.606, 12.446], [9.2, 5.596, 5.45], [3.249, 2.509, 11.84], [3.09, 10.272, 10.133], [4.889, 8.552, 11.675], [9.734, 9.994, 9.233], [1.372, 5.433, 5.497], [4.016, 4.548, 5.378], [2.956, 5.472, 7.591], [5.168, 4.098, 7.665], [2.117, 0.875, 7.995], [9.965, 1.534, 13.02], [3.246, 7.139, 5.558], [9.157, 5.873, 8.623], [7.427, 1.217, 12.581], [4.175, 8.033, 24.575], [0.473, 2.39, 17.116], [0.678, 10.847, 24.53], [7.726, 8.258, 18.98], [3.573, 7.194, 20.133], [0.677, 4.227, 23.04], [4.178, 9.479, 23.053], [3.85, 10.595, 15.159], [5.93, 5.642, 22.558], [2.596, 5.482, 20.432], [6.506, 4.102, 16.066], [1.75, 8.46, 18.472], [4.177, 4.226, 23.042], [5.578, 1.812, 16.886], [8.175, 2.702, 14.604], [5.929, 10.892, 22.568], [0.676, 5.593, 24.515], [7.675, 10.846, 24.529], [7.679, 5.594, 24.515], [2.428, 5.641, 22.559], [7.858, 6.844, 20.438], [4.74, 1.804, 19.806], [2.303, 8.699, 20.428], [7.675, 2.789, 24.571], [6.346, 4.083, 18.731], [7.675, 8.034, 24.573], [8.392, 10.899, 15.82], [5.926, 6.889, 24.145], [5.865, 10.71, 20.437], [4.175, 2.787, 24.573], [0.677, 9.48, 23.055], [7.994, 3.156, 19.371], [4.856, 10.103, 16.963], [2.428, 3.112, 22.758], [9.427, 8.366, 22.763], [7.677, 9.48, 23.054], [9.426, 10.893, 22.573], [5.95, 5.56, 20.147], [5.926, 8.366, 22.762], [2.426, 10.893, 22.57], [9.426, 6.887, 24.145], [9.425, 1.645, 24.154], [2.427, 6.888, 24.145], [4.3, 4.529, 21.008], [9.773, 6.018, 20.405], [0.677, 2.789, 24.569], [9.321, 10.798, 20.495], [5.926, 1.641, 24.152], [9.668, 7.434, 18.709], [9.68, 0.947, 17.318], [9.483, 4.518, 18.976], [4.178, 5.271, 18.747], [7.558, 4.362, 20.91], [1.659, 5.193, 18.592], [6.129, 9.79, 18.599], [9.426, 3.114, 22.759], [4.181, 10.845, 24.527], [9.802, 1.908, 19.36], [4.178, 5.592, 24.515], [6.362, 6.846, 18.441], [1.018, 7.035, 20.71], [0.56, 9.751, 20.883], [4.8, 3.936, 17.408], [9.428, 5.641, 22.557], [5.925, 3.113, 22.758], [7.676, 4.228, 23.04], [2.428, 8.367, 22.763], [0.724, 4.406, 20.883], [0.748, 3.425, 18.774], [2.427, 1.644, 24.152], [7.641, 9.509, 20.84], [0.677, 8.033, 24.574], [7.879, 9.34, 15.402], [4.434, 8.199, 16.812], [4.847, 0.506, 13.866], [6.179, 9.557, 15.32], [9.04, 10.001, 18.682], [0.163, 9.738, 16.671], [7.777, 9.191, 11.578], [5.848, 1.689, 14.471], [1.891, 1.977, 19.879], [3.097, 2.879, 17.794], [8.565, 8.94, 13.903], [7.5, 1.504, 20.398], [4.312, 5.44, 16.197], [8.081, 2.363, 17.355], [7.99, 8.217, 16.734], [6.974, 2.508, 15.928], [7.545, 7.701, 12.817], [0.884, 7.127, 16.492], [3.258, 1.644, 18.976], [3.292, 10.617, 18.178], [4.128, 9.684, 20.901], [2.95, 6.678, 17.457], [7.159, 7.01, 14.311], [0.299, 8.254, 17.528], [6.058, 6.818, 16.234], [8.521, 6.427, 12.112]]}, "notes_on_the_results": {"known_limit": "Where our DFT code holds a lanthanide's 4f shell in the core, it uses pslibrary's PAW files with an added f projector. That projector was set by agreement with VASP, so a repeat in VASP isn't wholly independent. "}, "run_times": ["melt and quench of 2 cells with the learned potential PET-MAD, 64 runs (170 atoms): 2,067 to 5,485 s each on 4 vCPUs (AMD EPYC, Intel Xeon).", "r²SCAN relaxation in our DFT code, 127 runs (170 atoms): 118 to 1,572 s each on 16 vCPUs (AMD EPYC, Intel Xeon).", "HSE06 single point in our DFT code, 4 runs (170 atoms): 917 to 1,765 s each on 16 vCPUs (AMD EPYC, Intel Xeon)."]}